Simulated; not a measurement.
{"formula": "Ba2ZnGa4Al3", "space_group": "P-4m2", "property": "phonon-limited electrical resistivity", "method": {"name": "Harmonic phonons and their coupling to the electrons by linear response in r²SCAN, without spin–orbit coupling, and then the Boltzmann equation, whose result our own script scales to the converged plasma energy", "program": "dft", "known_error": "In our tests it gave 0.35 to 1.6 times the measured resistivities of 37 compounds, and typically 0.85 times."}, "notes": ["Ga and Al are ordered here on sites with like surroundings, over which a real sample may mix them at random. The resistivity is the ordered model's. Scattering by disorder is left out, and can far outweigh the phonons', so the disordered alloy's may be many times higher.", "The mesh of phonons stands for a supercell 13 Å wide. The electrons' smearing of 0.4 eV, with which the phonons were calculated, can hide a weak charge-density wave. For the sums over the Fermi surface, the phonons and their coupling were interpolated onto a much denser mesh.", "The resistivity that is given without an axis is the inverse of the conductivity's mean over directions, the mean free path is a mean too, and the plasma energy a root mean square.", "In our tests on 20 superconductors, λ in r²SCAN was typically 1.5 times the value inferred from experiment."], "caution": "Some of these results are doubtful; see the notes after them.", "values": {"resistivity_300K_microohm_cm": 30, "resistivity_by_axis_300K_microohm_cm": {"a": 24, "c": 56}, "resistivity_rise_300K_percent_per_K": 0.36, "resistivity_77K_microohm_cm": 5.1, "resistivity_of_8nm_wire_along_best_of_three_axes_300K_microohm_cm": 51, "current_weighted_mean_free_path_300K_nm": 8.4, "drude_lifetime_300K_fs": 11, "electronic_thermal_conductivity_by_wiedemann_franz_300K_W_per_m_K": 25, "plasma_energy_eV": 3.9, "plasma_energy_by_axis_eV": {"a": 4.3, "c": 2.9}, "root_mean_square_fermi_speed_1e6_m_per_s": 0.69, "states_of_both_spins_at_fermi_level_per_eV_per_atom": 0.27, "electron_phonon_coupling_lambda": 0.38, "transport_electron_phonon_coupling": 0.38, "phonon_energy_below_which_half_of_the_transport_coupling_lies_meV": 14, "phonon_energy_below_which_half_of_the_resistivity_at_77K_lies_meV": 11}, "structure": {"cell": {"a": 4.533, "c": 10.953}, "sites": [["Ba", "2g", 0, 0.5, 0.2493], ["Zn", "1a", 0, 0, 0], ["Ga", "1c", 0.5, 0.5, 0.5], ["Ga", "1d", 0, 0, 0.5], ["Ga", "2g", 0, 0.5, 0.8715], ["Al", "1b", 0.5, 0.5, 0], ["Al", "2g", 0, 0.5, 0.6287]], "relaxed_in": "r²SCAN", "starting_structure": "a calculated one from the Alexandria database"}, "ground_state": {"method": "r²SCAN", "program": "dft", "energy_above_hull_meV_per_atom": 18, "magnetic_order": "none"}, "notes_on_the_results": {"notes": ["In μΩ cm, the resistivity is 1207 times the transport coupling, λ_tr, over the square of the plasma energy in eV, times 0.96 for how fully 300 K excites the phonons, and times 1.02 for the rest: the current favours the states that scatter least, and the bands change within kT of the Fermi level. The rise with temperature and the value at 77 K are by Ziman's formula, which at 77 K lay 10 to 80% above the full Boltzmann equation in our tests.", "The wire is a square one along a, the best of three directions at right angles, whose walls scatter every electron diffusely. Wires in other directions may differ: in our two tests on cubic metals, they gave up to 7% more in NiAl, and about twice as much in ReO₃.", "The mean free path isn't scaled to the converged plasma energy, and its convergence with the mesh for the Fermi surface wasn't checked. With an eighth of the points on the mesh for the Fermi surface, the resistivity comes out within 1%, and the wire's differs by under 1%. The full mesh's density of states is within 3% of the converged one. The phonons' own mesh wasn't refined. At q = (0, 0, 0.5), q = (0.5, 0, 0.5) and q = (0.5, 0.5, 0.5) in the reciprocal axes of the cell that is given, where a distortion would double the primitive cell, the phonons are merely interpolated, so an instability there could be missed."]}, "run_times": {"this_property": ["r²SCAN single point, 2 runs (10 atoms): 11 s (75 k-points) and 24 s (384 k-points) on 4 vCPUs (Intel Xeon).", "r²SCAN relaxation, 2 runs (10 atoms, 5 steps): 15 s (192 k-points) and 17 s (384 k-points) on 16 vCPUs (Intel Xeon).", "r²SCAN DFPT electron–phonon coupling with its ground state, Boltzmann resistivity and Eliashberg equations (10 atoms, 216 k-points, 8-point q-mesh, 4,096-point fine k- and q-mesh): 41 min on 60 vCPUs (Intel Xeon).", "Together these used 41 vCPU-hours."]}}